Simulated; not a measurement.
{"formula": "NiRh4ZnAl2", "space_group": "P4/mmm", "property": "optical response and colour of a metal", "method": {"name": "r²SCAN", "program": "dft", "known_error": "In our tests on 21 metals, its reflectance near 633 nm missed the measured one by 4 percentage points in the median, but by 19 to 28 in copper, TiN and AuAl₂, and in an earlier test by 38 in VN."}, "notes": ["The spectrum is that of independent particles, without local fields or spin–orbit coupling. The free electrons' damping isn't calculated, but taken as 0.1 eV. The transitions between bands are smeared by 0.1 eV, and their lifetimes, which would smooth peaks and dips, are left out.", "A reflectance is a flat surface's at normal incidence, and the colour is that of its mirror reflection in daylight. They and ε are means over polarisations. The film is free-standing and has that mean ε, and the sunlight is AM1.5G. The sphere is far smaller than the wavelength, and a value for a range is a mean over photon energy.", "These are the figures of the magnetic order that is given, and can change much with that order. The plasma energy and colour can be far off if the moments are false.", "The lowest plasmon is taken as the first energy at which ε₁ rises through zero with an ε₂ under 2, or under 5 if that zero is sharp. The strongest peak of energy loss can lie far higher. Over 8 eV ε₁ often grazes zero, so the plasmon can be many eV wide, and another zero could have counted. Its energy hasn't been tested against measurement.", "The remaining notes are on the crystal's structure and ground state.", "r²SCAN can give a metal moments that are too large, or that the real one lacks, and can choose the wrong order."], "structure": {"cell": {"a": 4.194, "c": 5.934}, "sites": [["Ni", "1a", 0, 0, 0], ["Rh", "4i", 0, 0.5, 0.2465], ["Zn", "1d", 0.5, 0.5, 0.5], ["Al", "1b", 0, 0, 0.5], ["Al", "1c", 0.5, 0.5, 0]], "relaxed_in": "r²SCAN", "starting_structure": "a calculated one from the Open Quantum Materials Database"}, "values": {"unscreened_plasma_energy_of_free_electrons_eV": 4.46, "least_unscreened_plasma_energy_over_polarisations_eV": 4.41, "polarisation_of_plasmon_and_onset": "none, as they are those of the mean ε", "lowest_plasmon_eV": 19.8, "interband_onset_eV": null, "reflectance_percent": {"450 nm": 55, "550 nm": 58, "633 nm": 59, "650 nm": 59}, "permittivity_at_633_nm": {"ε1": -2.2, "ε2": 26}, "interband_ε2": {"0.5 eV": 24, "0.75 eV": 26, "1 eV": 38, "1.25 eV": 34, "1.5 eV": 30, "2 eV": 25, "3 eV": 13, "5 eV": 4.7}, "plasmonic_quality_−ε1/ε2_at_633_nm": 0.09, "colour_CIELAB": {"L*": 81, "a*": 0, "b*": 3, "C*": 3}, "sunlight_absorbed_by_an_opaque_piece_percent": 41, "daylight_through_a_10_nm_film_percent": 20, "width_of_hyperbolic_range_eV": 0.0, "absorption_of_a_small_sphere_in_water_um2_per_um3": {"400 to 700 nm": 15, "700 to 1350 nm": 4.3}, "mean_interband_ε2_from_800_to_2500_nm": 31}, "ground_state": {"method": "r²SCAN", "program": "dft", "energy_above_hull_meV_per_atom": 24, "magnetic_order": "ferromagnetic"}, "notes_on_the_results": {"notes": ["The free electrons' plasma energy is 4.46 eV (4.5 across c and 4.4 along c). The mean ε₁ first rises through zero at 0.74 eV, but with an ε₂ of 30 that is too damped to count as a plasmon. The lowest zero that is sharp, or has little loss, is the plasmon at 19.80 eV.", "Up to 8 eV, the mean ε₂ of the transitions between bands has local peaks of 39 at 1.1 eV and 6.7 at 6.4 eV. It is already over 1 at 0.3 eV, the lowest energy that is looked at, so no onset is given. A clear window, in which it stays under 1 just above the plasmon, is looked for only where the plasmon lies under 5 eV.", "Between 0.5 and 5 eV, a small sphere of it in water absorbs with its most prominent peak at 4.97 eV, where its cross-section for each volume is 83 μm² per μm³ and ε is −0.77 + 4.6i. The sphere's plasmon needs ε₁ near −3.5 and a small ε₂.", "From 1.14 eV to 1.44 eV, ε₁ is negative for one polarisation and positive for another, and that is the widest of several such stretches. But to count as hyperbolic it has to be larger in size than ε₂ in both, and no such range is 0.05 eV wide. Within that stretch it comes nearest at 1.20 eV, where ε is 5.5 + 34i across c and −1.7 + 39i along c."]}, "run_times": {"this_property": ["r²SCAN single point with independent-particle optics (8 atoms, 810 k-points, 405-point k-mesh for the optics, 114 bands, k·p interpolation between the k-points, spin-polarised): 1.8 min on 4 vCPUs (AMD EPYC)."]}}